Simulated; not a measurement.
{"what": "Decomposition of CH3CHCCCH2 in the gas", "formula": "C5H6", "about": "The first step by which one uncharged molecule falls into two, in the gas, which competes with atomic layer deposition. Routes of several steps, chains of radicals, reactions between molecules and those on surfaces weren't searched, and any of them can be far faster. The molecule is a precursor, a co-reactant or a possible by-product of a cycle that deposits a conductor, and may never have been made. Formulas show which atoms are joined, and no multiple bonds.", "method": {"program": "The DFT code, in Gaussian basis sets, with all electrons and scalar relativity (X2C), but for the values that are marked as in plane waves.", "search": "The learned potential OrbMol-v2 searched each species' shapes, conformers and spins. It also ranked the breaking of every bond outside a ring, and the usual eliminations, in which an atom or group moves through a ring of up to six to another that then leaves. It sought the saddles of up to six with low products. DFT followed the loss of each ligand from a metal, and what the potential found likeliest of the rest. Retro-ene steps, those that break two bonds of a ring, and most within one alkyl group weren't searched.", "structures": "The lowest few forms of each low spin, and the saddles, were relaxed in PBE0-D3(BJ), which also gave the harmonic vibrations. That used x2c-TZVPPall on C and H, and the energies' basis on other atoms.", "energies": "Single points on those structures, each with a search for lower electronic states, in x2c-TZVPPall (quadruple zeta from K on) with added diffuse functions, and with no counterpoise correction. Open shells are unrestricted, and so is a singlet where that lowers it. Each species has the spin that is lowest in ωB97M-V, which is the main method, and a saddle has the molecule's. ωB97M(2) is a double hybrid, which can fail badly for a partly filled d shell.", "CCSD(T)": "On restricted Hartree–Fock orbitals, in x2c-TZVPPall, plus MP2's change on going to x2c-QZVPPall with added diffuse functions. Hf to Hg instead have cc-pwCVTZ-PP and cc-pwCVQZ-PP, with core potentials. The valence is correlated, with any shells just under it. It isn't extrapolated to a complete basis.", "plane_waves": "Four functionals that are used on metals' surfaces are shown for comparison, and enter no rate. They are PAW single points on the same structures and spins, with 10 Å or more between periodic images, and cutoffs centred on 510 or 570 eV. RPBE has no dispersion, and optB88-vdW is close kin to rev-vdW-DF2, so their agreement shows little.", "thermal_terms": "An ideal gas of rigid rotors with unscaled harmonic vibrations, in one conformer. The entropy of modes under about 100 cm⁻¹ is damped by Grimme's formula. All the methods share these terms, and the spin–orbit shift.", "charges_and_bond_orders": "Intrinsic charges come from the DFT code's own form of intrinsic atomic orbitals, and bond orders are Wiberg–Mayer indices in similar orbitals.", "rates": "A channel with a saddle has transition-state theory's rate, with no tunnelling. One without is a rough ceiling, as no path was calculated: the equilibrium constant, times the rate at which its products would rejoin at every collision of hard spheres 5 Å across. That ceiling and kT/h cap every channel. A barrier to rejoining, a change of spin or the need to line up can make the real rate lower by powers of ten. Each is then slowed to 100 Pa of N2 by Lindemann and Hinshelwood's formula, with strong collisions and harmonic states. They're forward rates alone, and an error of 10 kJ/mol changes one 8-fold at 300 °C. The shared entropies' error can be tenfold too, and isn't in the spread."}, "check_against_measurements": "On 36 measured main-group bond enthalpies (nearly all to H, halogens or alkyls, and none of them to Ga or In), ωB97M-V is off by a mean of 10 kJ/mol (3.1%), and passes the marks that were set beforehand. A check on 9 measured activation energies (of β-hydride elimination from alkyls of B, Al and Ga, and of the decay of SiH4, Si2H6 and GeH4) missed its marks, as only 5 gave a saddle in PBE0. With ωB97M-V added for such saddles, 9 of the same cases give one, and ωB97M-V is off by a mean of 10 kJ/mol (6.3%), and most on Si2H6, whose saddle lies under its products. Its changes between like molecules are 83% off, and too few are clear for a verdict. Against 5 measured rates of silanes' and aluminium alkyls' eliminations at high pressure, the rates were off by a mean factor of 18.1 in ωB97M-V, 19.8 in PBE0-D3(BJ) and 86.0 in r²SCAN-D4. As free-energy barriers, in ωB97M-V, 8 differences between them of over 0.2 eV (0.68 on average) were 29% off, and 100% had the right sign. So ωB97M-V missed our pass mark (tenfold, with differences under 50% off and 85% right in sign). No transition metal's rate was checked, nor the slowing at low pressure.", "searched": {"starts_of_the_molecule": 32, "channels_ranked_by_the_learned_potential": 9, "saddles_sought": 2, "saddles_that_it_found": 1}, "doubts": ["A molecule with a ring or a multiple bond often falls apart fastest by a shift of hydrogen, a retro-ene step or its ring's opening, which the total lacks.", "Some of these results are doubtful; see the notes after them."], "channels": [{"reaction": "CH3CHCCCH2 → CH2CHCCCH2 + H", "how": "a covalent bond breaks", "products_less_the_molecule": {"enthalpy_at_298_K_kJ_per_mol": {"ωB97M-V": 323.7, "PBE0-D3(BJ)": 312.8, "r²SCAN-D4": 307.0, "ωB97M(2)": 324.6, "CCSD(T)": 325.9}, "agreement": "They agree on its sign, and span 19 kJ/mol, or 6% of ωB97M-V's.", "the_same_in_plane_waves": {"rev-vdW-DF2": 325.0, "r²SCAN+rVV10": 307.0, "optB88-vdW": 320.7, "RPBE": 305.0}, "PBE0-D3(BJ)_entropy_at_298_K_and_1_bar_J_per_mol_K": 115}, "ceiling_on_the_forward_rate_at_300_°C": {"log10_per_s_in_100_Pa_of_N2": {"ωB97M-V": -12.8, "PBE0-D3(BJ)": -11.8, "r²SCAN-D4": -11.2, "ωB97M(2)": -12.9, "CCSD(T)": -13.0}, "in_ωB97M-V": {"at_high_pressure": {"log10_per_s": -12.8, "Arrhenius_energy_kJ_per_mol": 326, "log10_of_the_prefactor_per_s": 17.0}, "log10_of_the_share_of_10_Pa_of_this_reactant_that_this_step_alone_would_split_at_equilibrium": -9.7}}}, {"reaction": "CH3CHCCCH2 → CH2CCCH + CH3", "how": "a covalent bond breaks", "products_less_the_molecule": {"enthalpy_at_298_K_kJ_per_mol": {"ωB97M-V": 352.4, "PBE0-D3(BJ)": 348.8, "r²SCAN-D4": 321.4, "ωB97M(2)": 354.5, "CCSD(T)": 348.2}, "agreement": "They agree on its sign, and span 33 kJ/mol, or 9% of ωB97M-V's.", "the_same_in_plane_waves": {"rev-vdW-DF2": 348.4, "r²SCAN+rVV10": 322.9, "optB88-vdW": 340.1, "RPBE": 320.9}, "PBE0-D3(BJ)_entropy_at_298_K_and_1_bar_J_per_mol_K": 166}, "ceiling_on_the_forward_rate_at_300_°C": {"log10_per_s_in_100_Pa_of_N2": {"ωB97M-V": -13.3, "PBE0-D3(BJ)": -13.0, "r²SCAN-D4": -10.5, "ωB97M(2)": -13.5, "CCSD(T)": -12.9}, "in_ωB97M-V": {"at_high_pressure": {"log10_per_s": -13.3, "Arrhenius_energy_kJ_per_mol": 353, "log10_of_the_prefactor_per_s": 18.9}, "log10_of_the_share_of_10_Pa_of_this_reactant_that_this_step_alone_would_split_at_equilibrium": -9.6}}}, {"reaction": "CH3CHCCCH2 → CH3CCCCH + H2", "how": "H moves from C to H through a ring of 6 atoms, and the bond between that H and C breaks", "products_less_the_molecule": {"enthalpy_at_298_K_kJ_per_mol": {"ωB97M-V": 135.1, "PBE0-D3(BJ)": 156.3, "r²SCAN-D4": 147.4, "ωB97M(2)": 121.4, "CCSD(T)": 124.1}, "agreement": "They agree on its sign, and span 35 kJ/mol, or 26% of ωB97M-V's.", "the_same_in_plane_waves": {"rev-vdW-DF2": 137.0, "r²SCAN+rVV10": 147.9, "optB88-vdW": 132.9, "RPBE": 130.4}, "PBE0-D3(BJ)_entropy_at_298_K_and_1_bar_J_per_mol_K": 110}, "saddle": {"notes": "It's the lowest of 16 tries with the learned potential, refined in PBE0-D3(BJ). It was followed downhill to both sides in PBE0-D3(BJ).", "over_the_molecule": {"enthalpy_at_298_K_kJ_per_mol": {"ωB97M-V": 344.6, "PBE0-D3(BJ)": 338.5, "r²SCAN-D4": 322.1, "ωB97M(2)": 335.9, "CCSD(T)": 330.8}, "agreement": "They agree on its sign, and span 23 kJ/mol, or 7% of ωB97M-V's.", "the_same_in_plane_waves": {"rev-vdW-DF2": 306.3, "r²SCAN+rVV10": 321.5, "optB88-vdW": 310.1, "RPBE": 316.9}, "PBE0-D3(BJ)_entropy_at_298_K_and_1_bar_J_per_mol_K": -5}, "in_PBE0-D3(BJ)": {"imaginary_wavenumber_cm⁻¹": 1280, "breaking": [{"bond": "C–H", "length_Å": 1.568, "PBE0_order": 0.34}, {"bond": "C–H", "length_Å": 1.542, "PBE0_order": 0.36}], "forming": [{"bond": "H–H", "length_Å": 0.965, "PBE0_order": 0.54}], "atoms_Å": "C 0.000 0.000 0.000; H -0.273 0.960 0.390; H 0.860 -0.872 0.937; C -0.022 -0.860 -0.911; C 0.488 -2.073 -1.056; C 1.188 -2.808 -0.317; H 1.237 -1.756 0.845; C 1.918 -4.033 -0.010; H 2.970 -3.820 0.193; H 1.502 -4.522 0.874; H 1.860 -4.727 -0.850"}}, "forward_rate_at_300_°C": {"log10_per_s_in_100_Pa_of_N2": {"ωB97M-V": -18.6, "PBE0-D3(BJ)": -18.0, "r²SCAN-D4": -16.5, "ωB97M(2)": -17.8, "CCSD(T)": -17.3}, "in_ωB97M-V": {"at_high_pressure": {"log10_per_s": -18.6, "Arrhenius_energy_kJ_per_mol": 350, "log10_of_the_prefactor_per_s": 13.3}, "log10_of_the_share_of_10_Pa_of_this_reactant_that_this_step_alone_would_split_at_equilibrium": -1.2}}}, {"reaction": "CH3CHCCCH2 → CH2CCCCH2 + H2", "how": "an elimination", "products_less_the_molecule": {"enthalpy_at_298_K_kJ_per_mol": {"ωB97M-V": 163.5, "PBE0-D3(BJ)": 166.9, "r²SCAN-D4": 147.7, "ωB97M(2)": 164.3, "CCSD(T)": 158.5}, "agreement": "They agree on its sign, and span 19 kJ/mol, or 12% of ωB97M-V's.", "the_same_in_plane_waves": {"rev-vdW-DF2": 133.7, "r²SCAN+rVV10": 148.8, "optB88-vdW": 130.3, "RPBE": 127.4}, "PBE0-D3(BJ)_entropy_at_298_K_and_1_bar_J_per_mol_K": 106}, "saddle": "In 48 tries the learned potential found no saddle that joins these, which doesn't show that there is none. It has no rate."}], "these_channels_together": {"conditions": "10 Pa of the vapour in 100 Pa of N2. In ωB97M-V at 300 °C the fastest is CH3CHCCCH2 → CH2CHCCCH2 + H, which has only a ceiling. It's for single molecules, with no oligomer counted.", "fastest_of_them_at_300_°C": {"ωB97M-V": "CH3CHCCCH2 → CH2CHCCCH2 + H", "PBE0-D3(BJ)": "CH3CHCCCH2 → CH2CHCCCH2 + H", "r²SCAN-D4": "CH3CHCCCH2 → CH2CCCH + CH3", "ωB97M(2)": "CH3CHCCCH2 → CH2CHCCCH2 + H", "CCSD(T)": "CH3CHCCCH2 → CH2CCCH + CH3"}, "log10_of_the_ceiling_on_the_forward_rate_per_s": {"100 °C": {"ωB97M-V": -28.6, "PBE0-D3(BJ)": -27.1, "r²SCAN-D4": -25.9, "ωB97M(2)": -28.8, "CCSD(T)": -28.9}, "200 °C": {"ωB97M-V": -19.0, "PBE0-D3(BJ)": -17.8, "r²SCAN-D4": -16.6, "ωB97M(2)": -19.1, "CCSD(T)": -19.1}, "300 °C": {"ωB97M-V": -12.7, "PBE0-D3(BJ)": -11.7, "r²SCAN-D4": -10.4, "ωB97M(2)": -12.8, "CCSD(T)": -12.6}, "400 °C": {"ωB97M-V": -8.1, "PBE0-D3(BJ)": -7.4, "r²SCAN-D4": -6.1, "ωB97M(2)": -8.2, "CCSD(T)": -8.0}}, "spread_across_methods_in_powers_of_ten": {"100 °C": 3.0, "200 °C": 2.6, "300 °C": 2.4, "400 °C": 2.1}, "°C_at_which_the_ceiling_on_the_forward_rate_reaches_0.01_per_s": {"ωB97M-V": 605, "PBE0-D3(BJ)": 585, "r²SCAN-D4": 540, "ωB97M(2)": 610, "CCSD(T)": 600}, "°C_at_which_CH3CHCCCH2 → CH2CHCCCH2 + H_alone_would_split_1%_of_10_Pa_of_its_reactant_at_equilibrium": {"ωB97M-V": "over 800", "PBE0-D3(BJ)": "over 800", "r²SCAN-D4": "over 800", "ωB97M(2)": "over 800", "CCSD(T)": "over 800"}}, "species": [{"species": "CH3CHCCCH2", "spin_in_ωB97M-V": "singlet", "in_PBE0-D3(BJ)": {"bond_lengths_Å": {"C–H": [1.08, 1.09], "C–C": [1.26, 1.31, 1.49]}, "dipole_moment_D": 0.8, "highest_filled_level_eV": -6.71, "orbital_gap_eV": 5.35, "zero_point_energy_kJ_per_mol": 233.5, "entropy_at_298_K_J_per_mol_K": 314, "atoms_Å": "C 0.000 0.000 0.000; H -0.300 0.205 -1.022; H -0.191 0.768 0.742; C 0.573 -1.133 0.327; C 1.126 -2.224 0.646; C 1.699 -3.359 0.970; H 1.980 -3.514 2.010; C 1.998 -4.465 0.015; H 3.070 -4.682 0.001; H 1.494 -5.386 0.323; H 1.680 -4.214 -0.996"}}, {"species": "CH2CHCCCH2", "spin_in_ωB97M-V": "doublet", "in_PBE0-D3(BJ)": {"bond_lengths_Å": {"C–H": [1.08, 1.09], "C–C": [1.24, 1.34, 1.35, 1.39]}, "atoms_Å": "C 0.000 0.000 0.000; H -0.404 0.568 -0.829; H 1.039 -0.300 -0.046; C -0.767 -0.323 1.056; C -1.466 -0.624 2.029; C -2.272 -0.949 3.111; H -3.303 -0.608 3.067; C -1.859 -1.648 4.191; H -2.541 -1.868 5.001; H -0.840 -2.004 4.273"}}, {"species": "H", "spin_in_ωB97M-V": "doublet"}, {"species": "CH3", "spin_in_ωB97M-V": "doublet", "in_PBE0-D3(BJ)": {"bond_lengths_Å": {"C–H": [1.08]}, "atoms_Å": "C 0.000 0.000 0.000; H 0.208 0.568 0.894; H -0.318 -1.029 0.076; H 0.110 0.460 -0.970"}}, {"species": "CH2CCCH", "spin_in_ωB97M-V": "doublet", "in_PBE0-D3(BJ)": {"bond_lengths_Å": {"C–H": [1.06, 1.09], "C–C": [1.23, 1.3, 1.32]}, "atoms_Å": "C 0.000 0.000 0.000; H 0.560 0.332 -0.841; C -0.648 -0.385 0.971; C -1.340 -0.797 2.011; C -2.026 -1.203 3.041; H -2.094 -2.257 3.303; H -2.559 -0.506 3.684"}}, {"species": "CH3CCCCH", "spin_in_ωB97M-V": "singlet", "in_PBE0-D3(BJ)": {"bond_lengths_Å": {"C–H": [1.06, 1.09], "C–C": [1.21, 1.36, 1.45]}, "atoms_Å": "C 0.000 0.000 0.000; H -0.071 0.989 -0.383; C 0.080 -1.122 0.434; C 0.171 -2.390 0.924; C 0.252 -3.514 1.358; C 0.348 -4.858 1.878; H -0.565 -5.421 1.672; H 0.502 -4.847 2.960; H 1.185 -5.392 1.423"}}, {"species": "H2", "spin_in_ωB97M-V": "singlet", "in_PBE0-D3(BJ)": {"bond_lengths_Å": {"H–H": [0.74]}, "atoms_Å": "H 0.000 0.000 0.000; H -0.017 0.678 -0.309"}}, {"species": "CH2CCCCH2", "spin_in_ωB97M-V": "singlet", "in_PBE0-D3(BJ)": {"bond_lengths_Å": {"C–H": [1.08], "C–C": [1.27, 1.31]}, "atoms_Å": "C 0.000 0.000 0.000; H 0.965 -0.279 0.410; H -0.226 -0.313 -1.014; C -0.859 0.688 0.702; C -1.697 1.358 1.386; C -2.535 2.028 2.070; C -3.395 2.716 2.772; H -3.398 3.800 2.749; H -4.131 2.222 3.397"}}], "relaxed_again_in_plane_waves": {"method": "From the same search, relaxed in rev-vdW-DF2 with the spin held, and with vibrations by finite differences. Its entropy is harmonic, at 1 bar, with softer modes raised to 50 cm⁻¹.", "species": [{"species": "CH3CHCCCH2", "in_rev-vdW-DF2": {"spin": "singlet", "entropy_at_298_K_J_per_mol_K": 318, "wavenumbers_cm⁻¹_(imaginary_as_negative)": "131 139 219 294 471 510 546 783 809 820 994 1009 1012 1082 1281 1353 1400 1427 1438 1647 2132 2931 2974 3015 3033 3042 3105"}}]}, "notes_on_the_results": {"doubts": ["The total lacks CH3CHCCCH2 → CH2CCCCH2 + H2, which has no rate but may be faster."]}, "run_times": ["search over shapes, conformers and spins, with the learned potential OrbMol-v2, 7 runs (2 to 11 atoms): 13 to 44 s each on 4 vCPUs (AMD EPYC, Intel Xeon).", "rev-vdW-DF2 relaxations and vibrations in plane waves, in the DFT code (11 atoms): 557 s on 8 vCPUs (AMD EPYC).", "single points in four functionals in plane waves, in the DFT code, 10 runs (1 to 11 atoms): 44 to 259 s each on 8 vCPUs (AMD EPYC).", "PBE0-D3(BJ) relaxations and vibrations, in the DFT code, 8 runs (1 to 11 atoms): 3 to 114 s each on 4 vCPUs (AMD EPYC).", "single points in four functionals, with PBE0's charges and bond orders, in the DFT code, 9 runs (1 to 11 atoms): 4 to 70 s each on 4 vCPUs (AMD EPYC).", "survey of the ways to fall apart, with the learned potential OrbMol-v2 (11 atoms): 33 s on 4 vCPUs (AMD EPYC).", "CCSD(T) in a triple-zeta basis, and MP2 in a quadruple-zeta one, in the DFT code, 6 runs (7 to 11 atoms): 13 to 99 s each on 8 vCPUs (AMD EPYC).", "CCSD(T) in a triple-zeta basis, and MP2 in a quadruple-zeta one, in the DFT code, 3 runs (1 to 4 atoms): 2 to 4 s each on 4 vCPUs (AMD EPYC).", "search for a saddle point, with the learned potential OrbMol-v2, 2 runs (11 atoms): 122 to 221 s each on 4 vCPUs (AMD EPYC).", "PBE0-D3(BJ) saddle search and vibrations, in the DFT code (11 atoms): 138 s on 4 vCPUs (AMD EPYC)."]}